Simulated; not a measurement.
{"property": "core-level binding energies and their shifts (XPS)", "surface": "amorphous HfO₂ with 6.7 OH per nm²", "species": "SiI4 (silicon tetraiodide), adsorbed whole. Its Si is bonded to 2 O of the surface; 1 of its I is bonded to 1 Hf of the surface. It accepts 3 hydrogen bonds.", "structure_from": "r²SCAN+rVV10 in our DFT code relaxed it, after a search with a learned potential. It's the lowest structure found in which the adsorbate stays whole, but the search also met a lower product of a reaction. In that functional it lies at -1.58 eV from the clean slab and the free adsorbate.", "series": ["Core levels after adsorption of the compounds SiX4 on amorphous HfO₂ with 6.7 OH per nm², changing the ligands", "Core levels after adsorption of the compounds MI4 on amorphous HfO₂ with 6.7 OH per nm², changing the central atom M", "Core levels after adsorption of SiI4 on hydroxylated amorphous oxides, changing the oxide"], "slab": "The slab was cut from a glass that the learned potential PET-MAD-S 1.6 quenched from the melt, and that r²SCAN+rVV10 relaxed to zero stress. Its lower part is held, and carries three split water molecules. That potential placed the water, and annealed the slab, and r²SCAN+rVV10 then chose among several forms. Here its cell has 63 O, 28 Hf, 14 H, Si and 4 I in all, on 1.19 nm², which makes 0.84 of the added species per nm². This is one patch of 1.2 nm² of one glass, whose sites differ from each other and from other patches'.", "definition": "A binding energy is the energy that takes one electron out of that atom's core shell, with the other electrons relaxed and the nuclei held, as in the main line of an X-ray photoelectron spectrum (XPS). It counts from the clean face's vacuum level, with the substrate's own lines held where they are on the clean face, as spectra are aligned in practice. A measured spectrum counts from the sample's Fermi level, and so lies several eV lower, so it's the distances between the lines here, the substrate's included, that compare with one. A shift is this line less the other, so that a positive one is a higher binding energy. Its initial-state part is the change in the depth of the shell's Kohn–Sham level without a hole, and its final-state part is the rest, which is negative where the hole is better screened. Satellites, multiplets and vibrations are left out.", "method": "Plane-wave PAW DFT in VASP 6.6.1, in r²SCAN, HSE06 and PBEsol, all on that one structure, with a cutoff of 450 eV, real-space projectors, Gaussian smearing of 0.05 eV, the Γ point, and the Coulomb kernel cut off across the vacuum. The PAW files are O, Hf_sv_GW, H, Si_GW and I. Each energy is the difference of two self-consistent total energies, with and without the hole (ΔSCF). The hole is spherical and has no spin, and the rest of the core is frozen. The runs have no spin. The electron leaves the slab. Our own classical correction turns the thin slab, with a hole in every cell, into a thick solid with one hole. It treats the hole as a charge in a layered dielectric (after Komsa and Pasquarello, Phys. Rev. Lett. 110, 095505, 2013), whose permittivity is the slab's own answer to a field in r²SCAN. With a hole the bands' fillings are held, with few or no empty bands, so VASP's warnings of too few bands and of their order are expected. The energy is minimised until a step gains under 3 meV, or for at most 16 steps (twice, if those still gain over 30), in PBEsol from the ground state's orbitals, and then in each other functional from the last one's. That aims at the state which grows out of the ground state, though where the hole pulls an empty level down, electrons can drift into it. Charges are Bader's, from critic2, and count the hole's own. They're only a rough guide to a shift, since a hole makes its atom's basin swell, and the border between two atoms of one element moves easily. So a species' gain of Bader electrons overstates what the hole draws from the slab, most of all where its atom is bonded to the surface. A bond here is a distance within about 0.4 Å of the sum of two covalent radii.", "scale": "The calculation gives only differences, so each functional is made to match one measured line of each element, which no shift depends on: Si 2p3/2 at 107.1 eV in SiH4 gas (our estimate from the 107.3 eV that Ozaki et al., 2016 give for Si 2p, which we take for the doublet's centre); I 3d5/2 at 627.56 eV in HI gas (as given by Beach, 1985); Hf 4f7/2 at 14.2 eV from the Fermi level in hafnium (as given by the X-Ray Data Booklet), with HSE06 made to match r²SCAN on HfCl4 gas instead; O 1s at 539.9 eV in H2O gas (as given by Ozaki et al., 2016). ", "known_errors": "Our lab check was on OH, water and small molecules on oxides, half of them on TiO₂. r²SCAN missed 14 measured shifts between two lines of one element in one sample by 0.30 eV on average, or 11% of their mean size (HSE06 by 0.31 eV and PBEsol by 0.29 eV), and by 1.1 at most, and had the right sign in 14 of the 14 of 0.2 eV or more. It missed 4 distances between lines of unlike elements by 0.34 eV on average, or 0.16% (HSE06 by 0.26 eV and PBEsol by 0.53 eV), and by 0.5 at most. That met our own marks. It had no case like this one, with such a species on this sort of substrate, so these values' errors may be larger. A transition metal's own line in a compound is less sure: r²SCAN missed 6 measured shifts of Ti, Cr, Fe and Co between gases by 0.45 eV on average, or 18% (HSE06 by 0.30 eV). The scale of Hf is set in a metallic crystal, and carries over to other materials less well. On such scales r²SCAN's binding energies of gases were off from measurements by -0.1 to +0.1 eV for Sn, -1.2 to -0.3 eV for Ti, -1.1 to -0.3 eV for Cr, +0.3 to +0.4 eV for Fe and +0.2 to +0.9 eV for Co (at most 0.3%), and no other element was tested. A distance between such a line and another element's has that error too, and shifts between like compounds should be surer. On the molecules by which we chose the PAW files, r²SCAN's shifts differed on average from those of all-electron PySCF, whose whole core relaxes, by 0.18 eV for Si (7%; 6 molecules; 0.11 eV in the final-state part alone), 0.05 eV for I (1%; 3 molecules; 0.32 eV in the final-state part alone), 0.04 eV for Hf (2%; 3 molecules; 0.25 eV in the final-state part alone) and 0.03 eV for O (2%; 8 molecules; 0.05 eV in the final-state part alone). In tests on a few insulators and semiconductors, a line moved by 0.03 eV on average and 0.16 at most with the holes twice as far apart, at the same coverage (21 holes, in PBEsol); by 0.03 eV on average and 0.10 at most with a thicker slab (9 holes, in PBEsol); by 0.01 eV on average and 0.08 at most with a finer k-mesh (15 holes, in PBEsol); by 0.03 eV on average and 0.13 at most with a cutoff of 600 eV and exact projectors (9 holes, in r²SCAN). Between our thin slabs of one compound, the distance of the substrate's own lines from each other varies by up to about 0.4 eV (0.7 in SrTiO₃). No shift of a surface species from a free molecule was checked against measurements, and such a one also has the error of the face's vacuum level. The lines are for this coverage, and include the field of the species in the other cells. In three PBEsol tests outside metals, a quarter of the coverage moved a line by 0.14 to 0.37 eV, or 14 to 27% of the species' change to the vacuum level. A line also depends on its structure: bonds 0.02 Å shorter moved one molecule's Hf 4f by 0.22 eV.", "substrate": {"about": "Its own lines are of a hole on one atom near the clean slab's middle, which is only 6 Å under its outermost atoms, moved by their initial-state shifts to the mean of that element's atoms there.", "binding_energy_eV": {"Hf 4f7/2": {"r²SCAN": 20.53, "HSE06": 20.5, "PBEsol": 20.19}, "O 1s": {"r²SCAN": 534.35, "HSE06": 534.35, "PBEsol": 534.51}}, "standard_deviation_of_those_atoms'_levels_in_r²SCAN_eV": {"Hf": 0.2, "O": 0.3}, "electronic_permittivity_in_the_slab's_middle_in_r²SCAN": 4.4, "change_of_the_vacuum_level_from_the_clean_face's_in_r²SCAN_eV": 1.57}, "lines": [{"line": "Si 2p3/2", "atom": "Si1", "which_is": "Si in SiI4, bonded to 4 I, and to 2 O of the surface", "atoms_like_it_with_itself": 1, "bond_lengths_ang": {"I": [2.59, 2.68, 2.69, 2.79], "surface O": [1.78, 1.78]}, "height_over_the_clean_face's_outermost_heavy_atom_ang": 0.3, "binding_energy_eV": {"r²SCAN": 107.01, "HSE06": 107.2, "PBEsol": 106.86}, "shifts": [{"from": "free SiI4's Si bonded to 4 I", "eV": {"r²SCAN": -1.78, "HSE06": -1.7, "PBEsol": -1.85}, "initial-state_part_in_r²SCAN_eV": -0.9, "final-state_part_in_r²SCAN_eV": -0.88}], "in_r²SCAN": {"bader_charge_without_and_with_the_hole_e": [2.21, 1.45], "species'_gain_of_bader_electrons_with_the_hole": 0.36, "correction_for_the_hole's_images_already_included_eV": 3.0}}, {"line": "I 3d5/2", "atom": "I2", "which_is": "I in SiI4, bonded to Si, and to Hf of the surface", "atoms_like_it_with_itself": 1, "bond_lengths_ang": {"Si": [2.79], "surface Hf": [3.22]}, "hydrogen_bonds": ["accepted from O, 2.94 Å from the H"], "height_over_the_clean_face's_outermost_heavy_atom_ang": -0.4, "binding_energy_eV": {"r²SCAN": 623.33, "HSE06": 623.36, "PBEsol": 623.39}, "shifts": [{"from": "free SiI4's I bonded to Si", "eV": {"r²SCAN": -3.18, "HSE06": -3.18, "PBEsol": -3.12}, "initial-state_part_in_r²SCAN_eV": -2.0, "final-state_part_in_r²SCAN_eV": -1.18}], "in_r²SCAN": {"bader_charge_without_and_with_the_hole_e": [-0.55, 0.06], "species'_gain_of_bader_electrons_with_the_hole": 0.18, "correction_for_the_hole's_images_already_included_eV": 2.9}}, {"line": "I 3d5/2", "atom": "I3", "which_is": "I in SiI4, bonded to Si", "atoms_like_it_with_itself": 3, "bond_lengths_ang": {"Si": [2.69]}, "hydrogen_bonds": ["accepted from O, 2.88 Å from the H"], "height_over_the_clean_face's_outermost_heavy_atom_ang": 0.5, "binding_energy_eV": {"r²SCAN": 623.29, "HSE06": 623.31, "PBEsol": 623.33}, "shifts": [{"from": "free SiI4's I bonded to Si", "eV": {"r²SCAN": -3.23, "HSE06": -3.22, "PBEsol": -3.18}, "initial-state_part_in_r²SCAN_eV": -2.07, "final-state_part_in_r²SCAN_eV": -1.16}], "in_r²SCAN": {"bader_charge_without_and_with_the_hole_e": [-0.5, 0.08], "species'_gain_of_bader_electrons_with_the_hole": 0.15, "range_of_the_like_atoms'_initial-state_shifts_from_this_one_eV": [0.0, 0.14], "correction_for_the_hole's_images_already_included_eV": 3.0}}, {"line": "Hf 4f7/2", "atom": "Hf4", "which_is": "surface Hf bonded to 6 O, and to I of the species", "atoms_like_it_with_itself": 1, "bond_lengths_ang": {"O": [2.04, 2.04, 2.09, 2.14, 2.19, 2.21], "species I": [3.22]}, "height_over_the_clean_face's_outermost_heavy_atom_ang": -3.1, "binding_energy_eV": {"r²SCAN": 20.93, "HSE06": 20.94, "PBEsol": 20.54}, "shifts": [{"from": "the substrate's own line", "eV": {"r²SCAN": 0.4, "HSE06": 0.44, "PBEsol": 0.35}, "initial-state_part_in_r²SCAN_eV": 0.49, "final-state_part_in_r²SCAN_eV": -0.09}], "in_r²SCAN": {"bader_charge_without_and_with_the_hole_e": [2.63, 2.73], "correction_for_the_hole's_images_already_included_eV": 2.68}}, {"line": "O 1s", "atom": "O5", "which_is": "surface O bonded to H and Hf, and to Si of the species", "atoms_like_it_with_itself": 2, "bond_lengths_ang": {"H": [0.97], "Hf": [2.24], "species Si": [1.78]}, "height_over_the_clean_face's_outermost_heavy_atom_ang": -0.1, "binding_energy_eV": {"r²SCAN": 536.91, "HSE06": 536.91, "PBEsol": 536.87}, "shifts": [{"from": "the substrate's own line", "eV": {"r²SCAN": 2.56, "HSE06": 2.57, "PBEsol": 2.35}, "initial-state_part_in_r²SCAN_eV": 1.59, "final-state_part_in_r²SCAN_eV": 0.97}], "in_r²SCAN": {"bader_charge_without_and_with_the_hole_e": [-1.47, -0.93], "range_of_the_like_atoms'_initial-state_shifts_from_this_one_eV": [0.0, 0.18], "correction_for_the_hole's_images_already_included_eV": 2.94}}], "agreement_of_the_functionals": {"shifts_whose_sign_they_agree_on": 5, "shifts_whose_sign_they_disagree_on": 0, "their_mean_span": "0.11 eV, or 5% of the shifts' mean size"}, "clean_face's_top_atoms'_binding_energies_in_r²SCAN_eV": ["O bonded to H and 2 Hf, 2.6 Å deep: 535.39", "O bonded to H and 2 Hf, 1.3 Å deep: 536.52", "Hf bonded to 6 O, 3.3 Å deep: 20.79", "O bonded to H and Hf, 1.5 Å deep: 535.20", "Hf bonded to 7 O, 3.3 Å deep: 20.74", "O bonded to 3 Hf, 3.4 Å deep: 534.43", "O bonded to 4 Hf, 3.5 Å deep: 533.94", "O bonded to 4 Hf, 3.2 Å deep: 534.44"], "structure": {"about": "In Å, with z along the outward normal. The atoms with lines are numbered, and the rest of the species and the slab's nearest atoms follow.", "cell_ang": [[11.045, 0.0, 0.0], [-0.301, 10.819, 0.0], [0.0, 0.0, 26.0]], "atoms": ["Si1 0.00 0.00 0.00", "I2 1.91 -1.93 -0.68", "I3 1.93 1.85 0.25", "Hf4 1.08 -0.41 -3.39", "O5 -1.19 -1.29 -0.34", "I -1.93 1.78 0.53", "I 0.12 -0.77 2.47", "H -1.24 -1.80 0.49", "O -0.04 0.47 -1.72", "O 0.39 -0.15 -5.29", "O 3.10 -0.16 -3.22", "O -0.55 -1.66 -3.04", "O 1.89 -2.27 -4.06", "O 1.47 1.72 -3.83", "Hf -2.22 -2.23 -2.08", "H -0.08 1.44 -1.77", "H -0.63 -2.12 -3.98", "H -3.21 0.09 -0.88", "O -3.42 -0.52 -1.61", "H -0.35 -3.80 -0.89", "O -1.23 -3.99 -1.25", "H -0.02 3.50 -1.09", "H -3.70 3.59 -1.24", "Hf 3.85 -1.84 -4.20", "Hf 0.98 1.68 -6.00", "O -0.62 -2.74 -5.20", "Hf 3.76 1.62 -4.00", "O 3.00 1.12 -5.95", "O -3.29 3.78 -2.09"]}, "run_times": ["the ground state of a slab in VASP, in PBEsol and then r²SCAN and then HSE06, with its answer to a field (110 atoms): 1,950 s on 16 vCPUs (AMD EPYC).", "a core hole of a slab in VASP, in PBEsol and then r²SCAN and then HSE06, 5 runs (110 atoms): 1,344 to 1,882 s each on 16 vCPUs (AMD EPYC, Intel Xeon)."]}